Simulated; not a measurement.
{"formula": "Y6Ni2Au", "space_group": "Immm", "property": "orbital make-up of the electronic states", "method": {"name": "r²SCAN, with Löwdin's projections of the states", "program": "our DFT code", "known_error": "In our tests on 61 crystals, our DFT code and VASP agreed within 0.05 eV on a centre and 1 point on a share nine times in ten, but another choice of orbitals often changes a share by 10 to 60% of itself, and typically moves a centre by 0.1 eV, or by 0.3 for an early metal's d and 0.7 for a metal's p."}, "notes": ["Our DFT code projects the states on free atoms' orbitals, made orthogonal by Löwdin's method, and our own script averages over energy, so counts and shares are approximate.", "A shell's centre is the mean energy of the middle 80% of its filled states, over all its element's atoms, and its marks are the means around their 10% and 90% points. Its count includes its share of the bonds, so a formally empty shell has one too.", "Energies are from the Fermi level, and states are counted down to −12 eV, or −17 for Y 4d. A shell may have gaps between its marks, so its centre is a mean and needn't be a level. Weight in a distant band can pull a mark far out, and the centre too.", "Densities of states are of both spins, and are converged to about 5%, except beside narrow peaks and in dips. Those at the Fermi level are averaged over about 0.1 eV, so beside a steep edge they take in its tail.", "The rest of the states lies in shells that aren't named, such as most elements' outer s, or in no orbital, as between the atoms. Most metals' empty p shells aren't projected on, so their neighbours' counts and shares take in part of that weight.", "The d shell of Y is wide enough to take in part of the neighbours' states, so its weight in the filled states and at the Fermi level can be too high.", "These states are calculated without spin–orbit coupling, which would split Au 5d."], "values": {"filled_shells": {"Y 4d": {"electrons_per_atom": 2.1, "centre_eV": -1.48, "lower_mark_eV": -3.8, "upper_mark_eV": -0.2}, "Ni 3d": {"electrons_per_atom": 8.9, "centre_eV": -2.04, "lower_mark_eV": -2.7, "upper_mark_eV": -1.2}, "Au 5d": {"electrons_per_atom": 9.5, "centre_eV": -4.87, "lower_mark_eV": -5.3, "upper_mark_eV": -4.3}}, "states_at_the_fermi_level_per_eV_per_atom": 0.99, "mean_states_per_eV_per_atom_in_ranges_from_the_fermi_level": {"−1.5 to 0 eV": 0.85, "−0.3 to 0 eV": 0.91, "0 to 0.3 eV": 0.9, "0 to 1.5 eV": 1.13}, "shares_at_the_fermi_level_percent": {"Y 4d": 70, "Ni 3d": 7, "Au 5d": 1, "the rest": 21}, "states_at_the_fermi_level_per_eV_per_atom_of_its_element": {"Y 4d": 1.04, "Ni 3d": 0.33, "Au 5d": 0.12}}, "structure": {"cell": {"a": 9.373, "b": 9.62, "c": 9.789}, "sites": [["Y", "8l", 0, 0.309, 0.2414], ["Y", "8m", 0.1915, 0, 0.1712], ["Y", "8n", 0.2791, 0.3212, 0], ["Ni", "4g", 0, 0.1517, 0], ["Ni", "4i", 0, 0, 0.3828], ["Au", "2b", 0, 0.5, 0.5], ["Au", "2d", 0.5, 0, 0.5]], "relaxed_in": "r²SCAN", "starting_structure": "a calculated one from the Alexandria database"}, "ground_state": {"method": "r²SCAN", "program": "our DFT code", "energy_above_hull_meV_per_atom": 27, "magnetic_order": "none"}, "notes_on_the_results": {"notes": ["Within 1.5 eV of the Fermi level the density of states, per eV and atom and averaged over about 0.1 eV, is highest (1.63) at +1.35 eV. Within 1.5 eV of the Fermi level it is lowest (0.53) at −1.15 eV."]}, "run_times": {"this_property": ["Our DFT code, r²SCAN single point with density of states (18 atoms, 6×6×6 k-mesh, 10×10×10 k-mesh for the density of states): 2.3 min on 16 vCPUs (AMD EPYC)."]}}